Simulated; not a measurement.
{"title": "The residual resistivity of TaC (rock salt) with vacancies on sites of Ta, 2.9 for each 100 of all its sites, which is 6% of its Ta sites", "composition, at.%": {"Ta": 48.5, "C": 51.5}, "the perfect crystal": "TaC (rock salt), Fm-3m (225)", "series": ["The residual resistivity of TaC (rock salt) with vacancies on sites of Ta", "The residual resistivity of TaC (rock salt) with defects, about 3 for each 100 of all the crystal's sites", "The residual resistivity of carbides with vacancies on sites of the other element, about 3 for each 100 of all the crystal's sites"], "method": "The Kubo–Greenwood formula, summed by our own script on the levels and velocities of plane-wave PAW DFT in VASP 6.6.1, in r²SCAN, PBEsol and LDA, all on structures that PBEsol relaxed at 520 eV on 2×2×2 k-points. Each method has one self-consistent run on each cell, on 8 other inequivalent k-points, at 400 eV, with a Gaussian smearing of 0.1 eV and the PBE PAW datasets C and Ta. The runs have no spin, and no moments were tried. A periodic cell conducts perfectly by itself, so each one's conductivity, as a mean over directions, was summed with an added scattering rate η of 0.1 to 0.5 eV (a Lorentzian's half width), and fitted to 1/(ρ + aη) + cη. The result is the cells' mean ρ, and the extrapolation is our own. The atoms are at rest, so it leaves out phonons, as well as grain boundaries, surfaces, spin–orbit coupling and localisation beyond the cell.", "structures found by": "Three supercells of different shapes each had 104 Ta and 104 C sites. In each, 6 random Ta atoms were taken out. Each cell was shaken and relaxed on the learned potential PET-MAD, and PBEsol then relaxed its atoms and its cell. The disorder is frozen in, and wasn't annealed. We didn't calculate whether the crystal would hold so much, or would hold it in this form, so a real film may instead have other defects, clusters or a second phase.", "our tests": "We compared about 680 of our results with about 3 defects for each 100 sites, in PBEsol, with the dilute limit by another method and program, which they needn't match exactly. In hosts with ample carriers, about 530 defects with no spin gave a median of 0.99 times that limit, with four fifths between 0.78 and 1.22 times, and all between 0.3 and 2.5. Another 70 weak scatterers, whose limit is under 5 µΩ·cm, gave 0.8 to 2.3 times, and 34 that were run with spin 0.2 to 1.9. In semimetals and other hosts with few carriers, 46 gave 0.1 to 3.3 times. That leaves out the cases that we call unresolved and ten whose guests lay in another place, and no larger amount was compared. The functionals share these errors, so their spread is no bound on them.", "lab check": "This method narrowly passed its lab check on crystals. r²SCAN (or PBEsol, for three with moments) was off by a factor of 1.32 on average, where our limit for passing is 1.35, against the measured residual resistivities of 21 crystals with 2 to 26% of vacancies or solutes. It gave 0.6 to 1.3 times the measured value, but 3.5 times for one nitride whose perfect crystal is unstable. It put in the right order all ten pairs that differ only in amount, and whose measured values differ by over 20%. None had interstitials or exchanged atoms, and none was of NiAl, TiN, Ru, Mo, Rh or Ir.", "results": {"r²SCAN": {"the residual resistivity, in µΩ·cm": 34.4, "the same from each cell alone, µΩ·cm": [30.9, 39.2, 33.1], "the same from η of 0.2 to 0.6 eV, µΩ·cm": 37.1, "the same for the perfect crystal, which should give zero, µΩ·cm": 0.1, "states at the Fermi level, per eV and atom": 0.26, "the perfect crystal's states there": 0.31}, "PBEsol": {"the residual resistivity, in µΩ·cm": 34.4, "the same from each cell alone, µΩ·cm": [32.5, 38.0, 32.8], "the same from η of 0.2 to 0.6 eV, µΩ·cm": 37.3, "the same for the perfect crystal, which should give zero, µΩ·cm": 0.1, "states at the Fermi level, per eV and atom": 0.27, "the perfect crystal's states there": 0.32}, "LDA": {"the residual resistivity, in µΩ·cm": 34.8, "the same from each cell alone, µΩ·cm": [33.1, 38.6, 32.8], "the same from η of 0.2 to 0.6 eV, µΩ·cm": 37.7, "the same for the perfect crystal, which should give zero, µΩ·cm": 0.1, "states at the Fermi level, per eV and atom": 0.27, "the perfect crystal's states there": 0.32}}, "the methods' range, as % of their mean": 1, "the resistivity over the number of defects for each 100 of all the sites, µΩ·cm": {"r²SCAN": 12, "PBEsol": 12, "LDA": 12}, "each element's rough share of the states at the Fermi level within the atoms' spheres, in r²SCAN, %": {"Ta": 81, "C": 19}, "the relaxed cells, in PBEsol": {"density, g/cm³": 13.9, "the perfect crystal's density, g/cm³": 14.6, "swelling over the perfect crystal with as many sites, % by volume (unsure by 0.5 points or more)": -0.7, "the largest principal strain of any cell against the perfect crystal, at equal volumes, % (unsure by up to 2 points)": 0.1, "rms move of the atoms from their sites, Å": 0.05, "shortest and typical distance from an atom of the first element to the nearest of the second, Å": {"Ta–Ta": [2.99, 3.07], "Ta–C": [2.09, 2.17], "C–C": [3.03, 3.1]}}, "the first cell": {"vectors, Å": [[6.649, -8.865, 6.645], [-11.084, -6.651, 0.0], [4.433, -6.651, -11.078]], "atoms, Å": [["C", -2.21, -17.74, -4.42], ["C", -2.24, -8.87, -8.86], ["C", 6.65, -15.51, -2.24], ["C", 8.88, -13.3, -2.23], ["C", -0.01, -17.77, -2.23], ["C", 2.19, -11.08, -6.64], ["C", 4.43, -8.87, -6.65], ["C", -4.41, -13.3, -6.62], ["C", 0.0, -15.53, -4.46], ["C", 2.21, -13.29, -4.42], ["C", 4.43, -11.08, -4.43], ["C", -4.44, -15.53, -4.44], ["C", 2.23, -15.52, -2.22], ["C", 4.42, -13.29, -2.22], ["C", 6.65, -11.08, -2.22], ["C", -2.23, -15.53, -2.22], ["C", -4.44, -8.87, -6.66], ["C", 4.4, -15.51, -0.01], ["C", 6.65, -13.26, -0.01], ["C", -2.23, -17.74, 0.0], ["C", -2.21, -11.06, -6.65], ["C", 0.0, -8.89, -6.65], ["C", 2.25, -6.65, -6.65], ["C", -6.66, -11.09, -6.65], ["C", -2.22, -13.3, -4.44], ["C", -0.01, -11.08, -4.43], ["C", 2.21, -8.86, -4.46], ["C", 4.44, -6.65, -4.45], ["C", -4.43, -11.09, -4.45], ["C", 0.0, -13.26, -2.22], ["C", 2.21, -11.11, -2.22], ["C", 4.44, -8.87, -2.22], ["C", -4.43, -13.3, -2.22], ["C", -0.01, -15.51, 0.02], ["C", 2.22, -13.29, -0.01], ["C", 4.44, -11.08, -0.01], ["C", -4.44, -15.5, 0.0], ["C", -4.43, -6.65, -4.44], ["C", 4.44, -13.31, 2.21], ["C", 6.65, -11.09, 2.21], ["C", -2.22, -15.5, 2.2], ["C", -2.22, -8.87, -4.43], ["C", 0.0, -6.65, -4.41], ["C", 2.22, -4.43, -4.43], ["C", -6.66, -8.87, -4.44], ["C", -2.21, -11.08, -2.22], ["C", -0.03, -8.85, -2.22], ["C", 2.21, -6.63, -2.22], ["C", -6.66, -11.09, -2.23], ["C", -2.23, -13.29, 0.0], ["C", 0.0, -11.09, -0.01], ["C", 2.22, -8.87, 0.03], ["C", 4.43, -6.64, 0.01], ["C", -4.44, -11.08, 0.02], ["C", 0.0, -13.3, 2.21], ["C", 2.22, -11.09, 2.2], ["C", 4.44, -8.86, 2.22], ["C", -4.44, -13.29, 2.2], ["C", -6.66, -6.65, -2.19], ["C", 2.24, -13.31, 4.43], ["C", 4.45, -11.09, 4.43], ["C", -4.43, -15.55, 4.43], ["C", -4.45, -8.87, -2.22], ["C", -2.21, -6.66, -2.22], ["C", 0.01, -4.46, -2.22], ["C", -8.87, -8.85, -2.21], ["C", -2.22, -8.88, 0.0], ["C", 0.01, -6.65, 0.01], ["C", 2.22, -4.43, 0.01], ["C", -6.66, -8.87, 0.01], ["C", -2.22, -11.09, 2.22], ["C", 0.01, -8.88, 2.21], ["C", 2.23, -6.66, 2.22], ["C", -6.66, -11.09, 2.2], ["C", -2.18, -13.3, 4.43], ["C", 0.0, -11.09, 4.43], ["C", 2.22, -8.87, 4.43], ["C", 4.36, -6.73, 4.44], ["C", 0.07, -17.66, -6.65], ["C", -6.65, -4.43, 0.01], ["C", 6.65, -17.73, -4.42], ["C", 8.87, -15.51, -4.43], ["C", 0.0, -19.95, -4.42], ["C", -4.44, -6.65, 0.0], ["C", -2.2, -4.44, -0.01], ["C", 0.01, -2.22, 0.0], ["C", -8.87, -6.64, -0.02], ["C", -4.44, -8.88, 2.21], ["C", -2.21, -6.65, 2.23], ["C", 0.01, -4.43, 2.23], ["C", -4.43, -15.55, -8.85], ["C", 2.21, -15.52, -6.64], ["C", 4.43, -13.29, -6.64], ["C", 6.61, -11.08, -6.64], ["C", -2.22, -15.49, -6.65], ["C", 2.21, -17.74, -4.43], ["C", 4.43, -15.51, -4.42], ["C", 6.66, -13.29, -4.42], ["C", -2.19, -13.3, -8.85], ["C", -0.01, -11.08, -8.85], ["C", 2.23, -8.86, -8.87], ["C", 4.41, -6.66, -8.87], ["C", -4.45, -11.04, -8.87], ["C", -0.01, -13.31, -6.64], ["Ta", 6.66, -13.26, -6.63], ["Ta", 2.16, -19.99, -4.42], ["Ta", 4.44, -17.72, -4.42], ["Ta", 6.65, -15.51, -4.5], ["Ta", 8.92, -13.27, -4.51], ["Ta", 0.04, -13.3, -8.87], ["Ta", 2.23, -11.07, -8.87], ["Ta", 4.49, -8.81, -8.87], ["Ta", -0.06, -15.52, -6.69], ["Ta", 2.21, -13.31, -6.64], ["Ta", 4.37, -11.06, -6.65], ["Ta", -0.03, -17.74, -4.48], ["Ta", 2.16, -15.52, -4.4], ["Ta", 4.42, -13.3, -4.42], ["Ta", 6.71, -11.08, -4.47], ["Ta", 0.03, -20.04, -2.19], ["Ta", 2.14, -17.65, -2.22], ["Ta", 4.52, -15.51, -2.18], ["Ta", 6.66, -13.32, -2.19], ["Ta", -2.29, -11.12, -8.87], ["Ta", -0.01, -8.82, -8.82], ["Ta", 2.14, -6.64, -8.83], ["Ta", -4.38, -15.52, -6.67], ["Ta", -2.26, -13.26, -6.69], ["Ta", 0.0, -11.13, -6.64], ["Ta", 2.15, -8.81, -6.7], ["Ta", 4.53, -6.68, -6.69], ["Ta", -2.17, -15.56, -4.45], ["Ta", -0.01, -13.35, -4.39], ["Ta", 2.2, -11.03, -4.38], ["Ta", 4.37, -8.86, -4.41], ["Ta", -2.16, -17.7, -2.18], ["Ta", 2.17, -13.38, -2.21], ["Ta", 4.38, -11.04, -2.22], ["Ta", -0.02, -17.69, -0.04], ["Ta", 2.12, -15.51, -0.05], ["Ta", 4.48, -13.35, -0.01], ["Ta", 6.65, -11.01, -0.01], ["Ta", -4.43, -11.12, -6.7], ["Ta", -2.17, -8.82, -6.66], ["Ta", 2.18, -4.51, -6.64], ["Ta", -4.41, -13.32, -4.37], ["Ta", -2.22, -11.07, -4.43], ["Ta", 0.03, -8.82, -4.43], ["Ta", 2.18, -6.69, -4.44], ["Ta", -4.42, -15.52, -2.23], ["Ta", -2.16, -13.35, -2.22], ["Ta", 0.04, -10.99, -2.22], ["Ta", 4.36, -6.7, -2.24], ["Ta", -2.17, -15.5, -0.03], ["Ta", -0.01, -13.34, -0.05], ["Ta", 2.22, -11.04, -0.05], ["Ta", 4.38, -8.85, -0.04], ["Ta", -2.22, -17.71, 2.19], ["Ta", -0.01, -15.5, 2.26], ["Ta", 2.23, -13.31, 2.19], ["Ta", 4.44, -11.09, 2.2], ["Ta", -6.65, -11.1, -4.44], ["Ta", -4.45, -8.86, -4.46], ["Ta", -2.17, -6.66, -4.48], ["Ta", 0.0, -4.5, -4.48], ["Ta", -4.45, -11.1, -2.23], ["Ta", -2.27, -8.85, -2.22], ["Ta", 0.06, -6.69, -2.18], ["Ta", 2.23, -4.39, -2.23], ["Ta", -4.45, -13.31, -0.07], ["Ta", -2.23, -11.08, -0.01], ["Ta", 0.06, -8.86, -0.04], ["Ta", 2.24, -6.7, -0.03], ["Ta", -4.44, -15.45, 2.25], ["Ta", -2.27, -13.3, 2.26], ["Ta", 0.02, -11.09, 2.22], ["Ta", 2.23, -8.86, 2.29], ["Ta", 4.48, -6.62, 2.34], ["Ta", -2.27, -15.48, 4.39], ["Ta", 0.05, -13.31, 4.45], ["Ta", 2.24, -11.1, 4.43], ["Ta", 4.5, -8.87, 4.44], ["Ta", -6.66, -8.84, -2.22], ["Ta", -4.43, -6.65, -2.2], ["Ta", -2.21, -4.46, -2.21], ["Ta", 0.01, -2.27, -2.22], ["Ta", -6.66, -11.09, -0.04], ["Ta", -4.46, -8.87, 0.02], ["Ta", -2.21, -6.67, 0.01], ["Ta", 0.02, -4.44, 0.02], ["Ta", -4.48, -11.12, 2.32], ["Ta", -2.2, -8.87, 2.22], ["Ta", -0.01, -6.67, 2.22], ["Ta", 2.27, -4.49, 2.26], ["Ta", -2.24, -11.14, 4.45], ["Ta", -0.01, -8.87, 4.44], ["Ta", -8.86, -8.81, 0.06], ["Ta", -6.7, -6.65, 0.04], ["Ta", -4.42, -4.44, 0.02], ["Ta", -2.21, -2.21, 0.01], ["Ta", 0.03, -22.14, -4.43], ["Ta", -6.69, -8.87, 2.26]]}, "run_times": ["relaxations with the learned potential PET-MAD, and not DFT, 4 runs (202 to 208 atoms): 21 to 43 s each on 4 vCPUs (AMD EPYC, Intel Xeon).", "PBEsol relaxation, in VASP, 4 runs (202 to 208 atoms): 468 to 2,513 s each on 32 vCPUs (AMD EPYC).", "r²SCAN single point with optical matrix elements, in VASP, 6 runs (202 to 208 atoms): 986 to 1,999 s each on 32 vCPUs (AMD EPYC, Intel Xeon).", "PBEsol single point with optical matrix elements, in VASP, 6 runs (202 to 208 atoms): 762 to 1,597 s each on 32 vCPUs (AMD EPYC).", "LDA single point with optical matrix elements, in VASP, 6 runs (202 to 208 atoms): 655 to 1,231 s each on 32 vCPUs (AMD EPYC)."]}